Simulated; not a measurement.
{"reaction": "[TaF₄(OH)(H₂O)] + HF ⇌ [TaF₅(H₂O)₂]", "what": "Exchange of hydroxide, oxide or water for HF, to give Ta(V) with 5 × fluoride, at a net charge of 0", "ligand": {"name": "fluoride", "as_a_neutral_molecule": "HF", "SMILES_without_its_movable_protons,_and_with_its_donors_numbered": "[F-:1]"}, "about": "An equilibrium in water at 25 °C and infinite dilution, of the sort that decides what wet etches, cleans and polishes dissolve and keep in solution. A complex here has one central atom, and is given in its lowest form found, with whatever number of bound waters that has. Ions and ligands are crossed to fill series, so many of these species would really precipitate, polymerise or react further, or form too slowly to be seen, and none of that is considered.", "series": ["Exchange of hydroxide, oxide or water for HF, to give M(V) with 5 × fluoride, at a net charge of 0", "Exchange of hydroxide, oxide or water for L, with a charge of 0, to give Ta(V) with 5 × L, at a net charge of 0", "Exchange of hydroxide, oxide or water for HF, to give Ta(V) with n × fluoride, at a net charge of 0", "Exchange of hydroxide, oxide or water for HF, to give Ta(V) with 5 × fluoride, at a net charge of q"], "method": {"solvent": "There are two models of the water, both inside a continuum. The fuller one gives each solute 12 explicit outer waters, beyond any that are bound to its centre. The other has no outer waters. The continuum has no hydrogen bonds, and hydrates small or highly charged ions too weakly, so without outer waters a reaction that neutralises charge is often too favourable by many powers of ten.", "structures": "The learned potential OrbMol-v2, with a cheap continuum and corrections from DFT, searched the number of bound waters, the donors, the protons' places, the shape and the conformation. The lowest forms were then relaxed in B3LYP-D4 by PySCF, in C-PCM water with SMD's radii, with def2-SVP on H to F, def2-TZVP on heavier atoms (less the main groups' f functions), and diffuse functions on N, chalcogens and halogens. They were ranked by their free energy in ωB97M-V, the main method, less 8 kJ/mol for each bound water, which is our estimate of its gain from outer waters. The lowest was given outer waters, as were any close second and any likely form with one or two more bound waters, which may last only among outer ones. The lowest of those was then taken, by that method and the potential's vibrations, or by DFT's own where those were in doubt. It's used in every method. The model with no outer waters uses the form from which that cluster was begun, which needn't be its own lowest. Except under its clusters, a species is described below as it is with no outer waters.", "outer_waters": "The learned potential searched about 250 arrangements of the outer waters on that form, and B3LYP-D4 relaxed the whole of the likeliest cluster in which the solute keeps its protons and ligands. Its vibrations are from one-sided differences of DFT's forces, less the potential's estimate of their anharmonic error. A solute X has the chemical potential of X(H₂O)₁₂, less that of (H₂O)₁₂ at a twelfth of the liquid's concentration. One minimum so stands for the liquid's many arrangements. Bound waters may come off as it relaxes, which leaves more than 12 outer ones, and those further ones are subtracted at water's own chemical potential. The solute's conformation isn't searched again among the waters, so it may keep an inner hydrogen bond that they would really open. A free ligand, or an ion with only water's ligands, usually has the mean of two or three independent searches. Any CCSD(T) value with outer waters is ωB97M-V's, plus what CCSD(T) changes in the reaction without them, in which each proton is for this counted as H₃O⁺ less H₂O. There is none if a species has another form among the waters.", "free_energies": "All methods share the terms for nuclear motion: a rigid rotor with B3LYP-D4's unscaled harmonic vibrations, from differences of its forces, with Grimme's free-rotor entropy for modes under about 100 cm⁻¹. Small imaginary wavenumbers, which waters' nearly free turns often give, count as real. The terms include the spin's multiplicity and the symmetry number, which for a complex and its clusters is that of its donors on the nearest ideal polyhedron, halved if it's chiral and its ligand isn't. A linear complex has the whole molecule's, if that is larger. Other forms, conformers and orbital degeneracy aren't counted. Solutes are at 1 mol/L, and water is the pure liquid.", "stand_ins": "So it searched again, with a closed-shell element standing in for the centre, for the outer waters of [TaF₄(OH)(H₂O)], and for the outer waters of [TaF₅(H₂O)₂]. DFT relaxed both results with the real element, and the second was taken if it was clearly lower or a new form.", "energies": "Final energies are single points by PySCF, in the def2-TZVPD basis with density fitting, in SMD's continuum of water at 25 °C, with SMD18's radii for Br and I and at least 2 Å for each metal. Elements past Kr have def2's scalar-relativistic core potentials, and there is no other relativity, no spin–orbit coupling and no counterpoise correction. The second continuum is C-PCM, with 1.2 times the van der Waals radii (1.32 Å for H, and at least 2.4 Å for metals) and no surface tensions. The values in a vacuum are on the same structures. There most ions with two or more negative charges don't bind their last electrons, which only the basis holds in. CCSD(T) is a composite estimate of its basis limit in a vacuum, with ωB97M-V's solvation energy added: Hartree–Fock in quadruple zeta, MP2's correlation extrapolated from triple and quadruple zeta (both by PySCF), and Psi4's DLPNO-CCSD(T) less its local MP2 in triple zeta, with its normal cut-offs, but for a tight one on pairs and looser ones on triples. The bases are jun-cc-pV(n+d)Z for H, B to F and Al to Cl, cc-pwCVnZ for the d block, and aug-cc-pwCVnZ less its highest diffuse shell for the heavier p block, with core potentials from Cu on. The d block's outer cores and the heavier p block's d shells are correlated, and other cores are frozen. On 14 small reactions of ours, the local approximation was 0.014 eV (0.6% of their mean size) from canonical CCSD(T) on average, and at most 0.04 eV (3%), and bound every complex a little too weakly. The local approximation can err more for a metal's oxo ions than for other species. On seven such reactions it was within 0.04 eV of canonical CCSD(T) for four, and off by 1.0, 2.2 and 2.3 powers of ten for the rest, the last being for HMnO₄'s pKa with no outer waters, which it puts at −2.0 against the canonical −4.3 (about 50% off).", "water": "With outer waters, a water molecule's chemical potential is the step from (H₂O)₁₂ to (H₂O)₁₃, by the means of about 16 searches of each. Without them, it's that of one molecule in the continuum, at 55.34 mol/L.", "properties": "Charges, spins and Wiberg's bond orders are of ωB97M-V's orbitals in SMD, in intrinsic atomic orbitals that are built on the free atoms' Hartree–Fock orbitals. The frontier levels are that calculation's too, where the lowest empty one is often a diffuse state, and the dipole is about the centre of mass.", "tests": "Of 464 species that were searched again with twice the starts, 13 came out over 14 kJ/mol lower with outer waters, which is 2.5 powers of ten in a constant, and 13 as much higher. The largest fall was 25 kJ/mol. Of 925 searches of outer waters on ions that had several, 1 ended over 25 kJ/mol above their middle one, or the lower of two. Such a stray is left out, but wouldn't be noticed in a complex with a ligand, which nearly always has only one. In 189 reactions with no outer waters, ωB97M-V/def2-QZVPPD was 2.9 kJ/mol from the main method on average (4.2% of their free energies' mean size). In 189 reactions with no outer waters, ωB97M-V by Psi4 was 0.9 kJ/mol from the main method on average (1.3% of their free energies' mean size).", "runs": "The runs below include those on rival forms, whose warnings needn't apply to the forms that are used."}, "results": [{"model": "with 12 outer waters", "equation": "[TaF₄(OH)(H₂O)] + HF ⇌ [TaF₅(H₂O)₂]", "known_error": "We found too few measured constants of this sort to check it. As a rough guide, this is the check of our binding constants. Against 553 binding constants that were measured, or follow from measured constants, ωB97M-V's values with 12 outer waters were 2.5 powers of ten off on average (50% of their mean size), with a mean error of +1.8.", "scatter": "Independent searches of one solute's outer waters scatter by about 6 kJ/mol, which here is a standard deviation of about 1.5 in the value.", "log₁₀ K of exchange": {"ωB97M-V": 0.3, "PBE0-D3(BJ)": -2.5, "r²SCAN-D4": -1.1, "CCSD(T)": -0.8}, "agreement": "The 4 methods differ in sign, and span 2.8. They share the structures and the model of the water, whose errors aren't in that spread."}, {"model": "with no outer waters", "equation": "[TaF₄(OH)(H₂O)] + HF ⇌ [TaF₅(H₂O)₂]", "known_error": "We found too few measured constants of this sort to check it. As a rough guide, this is the check of our binding constants. Against 553 binding constants that were measured, or follow from measured constants, ωB97M-V's values with no outer waters were 9.3 powers of ten off on average (185% of their mean size), with a mean error of +9.3.", "log₁₀ K of exchange": {"ωB97M-V": 0.6, "PBE0-D3(BJ)": -0.2, "r²SCAN-D4": 2.1, "LC-ωPBE-D3(BJ)": -0.5, "CCSD(T)": -0.5}, "agreement": "The 5 methods differ in sign, and span 2.6. They share the structures and the model of the water, whose errors aren't in that spread.", "in_another_continuum": {"ωB97M-V in C-PCM": -1.3}}], "free_energy's_parts_kJ_per_mol": {"ωB97M-V energy in a vacuum": -9.4, "ωB97M-V SMD solvation": -47.8, "B3LYP-D4 nuclear motion, with spin and symmetry": 53.7, "total with no outer waters": -3.4, "ωB97M-V change to the model with outer waters": 1.4, "total with 12 outer waters": -2.0}, "species": [{"species": "[TaF₄(OH)(H₂O)]", "spin": "singlet", "coordination_number": 6, "shape": "octahedral", "opposite_each_other": ["F and F", "F and F", "H₂O and OH"], "bonds_to_the_centre": [{"donor": "F", "B3LYP-D4_lengths_Å": [1.922, 1.922, 1.928, 1.929], "ωB97M-V_bond_orders": [0.71, 0.71, 0.7, 0.69]}, {"donor": "OH", "B3LYP-D4_lengths_Å": [1.84], "ωB97M-V_bond_orders": [1.16]}, {"donor": "H₂O", "B3LYP-D4_lengths_Å": [2.228], "ωB97M-V_bond_orders": [0.33]}], "ωB97M-V_charges_e": {"Ta": 2.17, "F, on average": -0.54, "OH": -0.23, "H₂O": 0.21}, "most_positive_proton": {"on": "O", "ωB97M-V_charge_e": 0.454, "B3LYP-D4_bond_length_Å": 0.973}, "ωB97M-V_levels_eV": {"highest filled": -12.586, "lowest empty": 0.75}, "ωB97M-V_dipole_D": 2.38, "ωB97M-V_SMD_solvation_energy_kJ_per_mol": -86.1, "CCSD_T1_diagnostic": 0.0175, "B3LYP-D4_zero_point_energy_kJ_per_mol": 117.1, "symmetry_number": 4, "searched": {"relaxations by the learned potential": 352, "constitutions ranked by DFT": 14, "forms that DFT began to relax": 9}, "other_forms": [{"form": "[TaF₄(OH)(H₂O)₂]", "spin": "singlet", "shape": "capped trigonal prismatic", "donors": {"F": 4, "H₂O": 2, "OH": 1}, "free_energy_above_it_with_no_outer_waters_kJ_per_mol": {"ωB97M-V": 24.1, "PBE0-D3(BJ)": 27.8, "r²SCAN-D4": 18.9, "LC-ωPBE-D3(BJ)": 32.4}}], "forms_compared_with_outer_waters": {"about": "Each is from its own search, and as DFT left it. Their free energies are by ωB97M-V and the learned potential's vibrations, and are unsure by about 10 kJ/mol. ", "forms": [{"form": "[TaF₄(OH)(H₂O)]", "spin": "singlet", "shape": "octahedral", "donors": {"F": 4, "OH": 1, "H₂O": 1}, "free_energy_kJ_per_mol": 0}, {"form": "[TaF₄(OH)(H₂O)₂]", "spin": "singlet", "shape": "capped octahedral", "donors": {"F": 4, "OH": 1, "H₂O": 2}, "free_energy_kJ_per_mol": 23}]}, "its_clusters_with_outer_waters": [{"hydrogen_bonds_given_to_the_outer_waters": 3, "hydrogen_bonds_taken_from_them": 3, "ωB97M-V_charge_on_them_e": 0.3, "B3LYP-D4_bonds_to_the_centre_Å": {"F": [1.92, 1.927, 1.941, 1.99], "OH": [1.846], "H₂O": [2.149]}, "ωB97M-V_chemical_potential_less_that_with_no_outer_waters_kJ_per_mol": -15.0}]}, {"species": "HF", "spin": "singlet", "most_positive_proton": {"on": "F", "ωB97M-V_charge_e": 0.511, "B3LYP-D4_bond_length_Å": 0.936}, "ωB97M-V_most_negative_donor's_charge_e": -0.51, "ωB97M-V_levels_eV": {"highest filled": -14.327, "lowest empty": 2.126}, "ωB97M-V_dipole_D": 2.17, "ωB97M-V_SMD_solvation_energy_kJ_per_mol": -17.9, "CCSD_T1_diagnostic": 0.01, "B3LYP-D4_zero_point_energy_kJ_per_mol": 23.4, "symmetry_number": 1, "searched": {"relaxations by the learned potential": 88, "constitutions ranked by DFT": 1, "forms that DFT began to relax": 1}, "its_clusters_with_outer_waters": [{"hydrogen_bonds_given_to_the_outer_waters": 1, "hydrogen_bonds_taken_from_them": 2, "ωB97M-V_charge_on_them_e": 0.17, "ωB97M-V_chemical_potential_less_that_with_no_outer_waters_kJ_per_mol": -12.1}, {"hydrogen_bonds_given_to_the_outer_waters": 1, "hydrogen_bonds_taken_from_them": 1, "ωB97M-V_charge_on_them_e": 0.16, "ωB97M-V_chemical_potential_less_that_with_no_outer_waters_kJ_per_mol": -9.1}, {"hydrogen_bonds_given_to_the_outer_waters": 1, "hydrogen_bonds_taken_from_them": 2, "ωB97M-V_charge_on_them_e": 0.17, "ωB97M-V_chemical_potential_less_that_with_no_outer_waters_kJ_per_mol": -8.6}]}, {"species": "[TaF₅(H₂O)₂]", "spin": "singlet", "coordination_number": 7, "shape": "capped octahedral", "opposite_each_other": ["F and H₂O"], "bonds_to_the_centre": [{"donor": "F", "B3LYP-D4_lengths_Å": [1.92, 1.921, 1.923, 1.938, 1.946], "ωB97M-V_bond_orders": [0.73, 0.71, 0.72, 0.7, 0.66]}, {"donor": "H₂O", "B3LYP-D4_lengths_Å": [2.252, 2.257], "ωB97M-V_bond_orders": [0.34, 0.34]}], "ωB97M-V_charges_e": {"Ta": 2.25, "F, on average": -0.53, "H₂O, on average": 0.21}, "most_positive_proton": {"on": "O", "ωB97M-V_charge_e": 0.448, "B3LYP-D4_bond_length_Å": 0.973}, "ωB97M-V_levels_eV": {"highest filled": -12.648, "lowest empty": 0.664}, "ωB97M-V_dipole_D": 13.34, "ωB97M-V_SMD_solvation_energy_kJ_per_mol": -151.8, "CCSD_T1_diagnostic": 0.0169, "B3LYP-D4_zero_point_energy_kJ_per_mol": 162.6, "symmetry_number": 1, "searched": {"relaxations by the learned potential": 352, "constitutions ranked by DFT": 13, "forms that DFT began to relax": 7}, "other_forms": [{"form": "[TaF₅(H₂O)]", "spin": "singlet", "shape": "octahedral", "donors": {"F": 5, "H₂O": 1}, "free_energy_above_it_with_no_outer_waters_kJ_per_mol": {"ωB97M-V": -20.0, "PBE0-D3(BJ)": -23.8, "r²SCAN-D4": -16.4, "LC-ωPBE-D3(BJ)": -27.9}}], "B3LYP-D4_harmonic_wavenumbers_cm⁻¹": "66 76 171 190 206 220 237 252 268 275 283 309 323 347 360 437 507 534 554 570 576 639 681 858 1582 1624 3723 3728 3796 3800", "B3LYP-D4_atoms_Å": "Ta 0.000 0.000 0.000; F 1.237 -0.590 1.382; F -1.041 0.474 1.546; F -1.780 -0.542 -0.540; F 0.318 -1.787 -0.627; F -0.209 1.184 -1.498; O 2.011 0.117 -1.017; O 0.771 1.993 0.709; H 2.280 0.946 -1.449; H 2.778 -0.197 -0.507; H 1.005 2.062 1.652; H 1.480 2.442 0.216", "forms_compared_with_outer_waters": {"about": "Each is from its own search, and as DFT left it. Their free energies are by ωB97M-V and the learned potential's vibrations, and are unsure by about 10 kJ/mol. ", "forms": [{"form": "[TaF₅(H₂O)₂]", "spin": "singlet", "shape": "capped trigonal prismatic", "donors": {"F": 5, "H₂O": 2}, "free_energy_kJ_per_mol": 0}, {"form": "[TaF₅(H₂O)]", "spin": "singlet", "shape": "octahedral", "donors": {"F": 5, "H₂O": 1}, "free_energy_kJ_per_mol": 9}]}, "its_clusters_with_outer_waters": [{"hydrogen_bonds_given_to_the_outer_waters": 4, "hydrogen_bonds_taken_from_them": 2, "ωB97M-V_charge_on_them_e": 0.33, "B3LYP-D4_bonds_to_the_centre_Å": {"F": [1.939, 1.941, 1.945, 1.948, 1.97], "H₂O": [2.115, 2.222]}, "ωB97M-V_chemical_potential_less_that_with_no_outer_waters_kJ_per_mol": -23.5}], "the_first_cluster's_B3LYP-D4_atoms_Å": "Ta 0.000 0.000 0.000; F 1.244 -1.388 0.638; F -0.861 -0.626 1.632; F -1.856 -0.227 -0.539; F 0.247 -0.981 -1.655; F -0.270 1.659 -0.971; O 2.046 0.638 -0.585; O 0.466 1.460 1.457; H 2.137 1.550 -1.004; H 2.713 0.604 0.163; H 0.647 1.202 2.417; H 1.002 2.296 1.235; O 3.839 0.603 1.406; H 3.603 0.006 2.161; H 4.700 0.290 1.089; O -0.155 5.281 -0.037; H 0.517 4.748 0.446; H -1.010 4.942 0.267; O 0.440 4.472 -2.610; H 0.170 4.819 -1.724; H 0.667 5.256 -3.132; O 1.829 3.611 0.933; H 2.591 3.579 1.571; H 2.230 3.460 0.047; O 1.735 -3.095 2.708; H 2.269 -3.844 2.402; H 1.473 -2.617 1.895; O 1.054 0.859 3.931; H 0.332 0.470 4.449; H 1.761 0.162 3.876; O 2.529 2.991 -1.650; H 1.830 3.500 -2.131; H 3.251 2.772 -2.289; O 3.531 -0.517 -2.704; H 4.173 -1.147 -2.341; H 2.970 -0.260 -1.940; O 3.913 3.172 2.587; H 3.489 3.090 3.474; H 3.977 2.254 2.243; O 2.497 2.981 4.958; H 2.987 2.669 5.733; H 1.929 2.220 4.691; O 4.438 2.012 -3.345; H 4.226 1.067 -3.144; H 5.353 2.135 -3.050; O 3.057 -0.895 3.556; H 2.670 -1.780 3.328; H 3.694 -1.048 4.270"}], "run_times": ["a search by a learned potential (OrbMol-v2, with a cheap continuum), with single points by B3LYP-D4 in C-PCM water in PySCF, 4 runs (2 to 16 atoms): 18 to 116 s each on 8 vCPUs (AMD EPYC).", "relaxation of the likeliest forms by B3LYP-D4 in C-PCM water, in PySCF, 3 runs (12 to 15 atoms): 73 to 400 s each on 8 vCPUs (AMD EPYC, Intel Xeon).", "a search by a learned potential (OrbMol-v2, with a cheap continuum), with single points and forces by B3LYP-D4 in C-PCM water in PySCF, 2 runs (15 to 16 atoms): 221 to 267 s each on 8 vCPUs (AMD EPYC).", "relaxation of the likeliest forms by B3LYP-D4 in C-PCM water, in PySCF, 2 runs (2 to 3 atoms): 16 to 17 s each on 4 vCPUs (AMD EPYC).", "vibrations by B3LYP-D4 in C-PCM water, in PySCF, 4 runs (2 to 10 atoms): 5 to 283 s each on 4 vCPUs (AMD EPYC).", "def2-TZVPD single points in PySCF, in four functionals in SMD water, and in ωB97M-V also in C-PCM and a vacuum, 11 runs (2 to 15 atoms): 9 to 360 s each on 4 vCPUs (AMD EPYC).", "vibrations by B3LYP-D4 in C-PCM water, in PySCF, 2 runs (12 to 13 atoms): 124 to 183 s each on 16 vCPUs (AMD EPYC).", "a search for forms with more bound waters by a learned potential (OrbMol-v2, with a cheap continuum), with single points by B3LYP-D4 in C-PCM water in PySCF (13 atoms): 32 s on 8 vCPUs (AMD EPYC).", "a search of outer waters by a learned potential (OrbMol-v2, with a cheap continuum), 7 runs (38 to 49 atoms): 374 to 1,012 s each on 32 vCPUs (AMD EPYC, Intel Xeon).", "relaxation with outer waters by B3LYP-D4 in C-PCM water, in PySCF, 11 runs (38 to 49 atoms): 313 to 958 s each on 16 vCPUs (AMD EPYC, Intel Xeon).", "a search of outer waters by a learned potential (OrbMol-v2, with a cheap continuum), with a closed-shell stand-in for the centre, 4 runs (45 to 49 atoms): 638 to 1,283 s each on 32 vCPUs (AMD EPYC, Intel Xeon).", "def2-TZVPD single points in PySCF, in three functionals in SMD water, 4 runs (45 to 49 atoms): 785 to 921 s each on 16 vCPUs (AMD EPYC, Intel Xeon).", "vibrations with outer waters by B3LYP-D4 in C-PCM water, in PySCF, 7 runs (38 to 48 atoms): 856 to 1,763 s each on 32 vCPUs (AMD EPYC).", "def2-TZVPD single points in PySCF, in three functionals in SMD water, 3 runs (38 atoms): 551 to 857 s each on 8 vCPUs (AMD EPYC, Intel Xeon)."]}